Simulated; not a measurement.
{"formula": "K2Ba2USe6", "space_group": "C2/m", "property": "Bader charges", "method": {"name": "r²SCAN+rVV10, with Bader's analysis of the density", "program": "our DFT code", "known_error": "In our tests on over 100 crystals, our DFT code's and VASP's mean charges of an element differed by 0.01 e in the median, and by about 0.3 e at most, in perchlorates, where our DFT code's match a calculation with all the electrons."}, "notes": ["A Bader charge is not an oxidation state: in a salt it's usually smaller, and in an alloy it also counts how the atoms share the space.", "Our own script averages the atoms' charges, and gives any maximum of the density on a bond between two like atoms of a non-metal or metalloid to those atoms.", "The values leave out spin–orbit coupling.", "The remaining notes are on the crystal's structure and ground state.", "With spin–orbit coupling a gap in r²SCAN+rVV10 is usually too narrow, so it needn't be nearer the real one than the gap without."], "caution": "The crystal's structure or ground state is in some doubt; see the notes after the results.", "values": {"mean_charges_e": {"K": 0.81, "Ba": 1.43, "U": 2.03, "Se": -1.09}, "mean_basin_volumes_Å3": {"K": 22.9, "Ba": 28.6, "U": 18.9, "Se": 42.4}}, "structure": {"cell": {"a": 8.009, "b": 13.228, "c": 7.846, "beta": 110.15}, "sites": [["K", "4g", 0, 0.1791, 0], ["Ba", "4h", 0, 0.338, 0.5], ["U", "2c", 0, 0, 0.5], ["Se", "4i", 0.1997, 0, 0.2855], ["Se", "8j", 0.2145, 0.1439, 0.7128]], "relaxed_in": "r²SCAN+rVV10", "starting_structure": "a calculated one from the Alexandria database"}, "ground_state": {"method": "r²SCAN+rVV10", "program": "our DFT code", "energy_above_hull_meV_per_atom": 88, "magnetic_order": "none"}, "notes_on_the_results": {"notes": ["The basins leave out 3% of the cell, where the density is under 0.001 electrons per bohr³.", "The remaining notes are on the crystal's structure and ground state.", "At its size, the gap in r²SCAN+rVV10 is typically 20 to 40% too narrow, by our tests, and can be under half the real one."]}, "run_times": {"this_property": ["Our DFT code, r²SCAN+rVV10 single point with Bader charges (11 atoms, 96 k-points): 26 s on 16 vCPUs (Intel Xeon)."]}}